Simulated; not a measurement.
{"formula": "Sc3Ag4", "space_group": "I4/mmm", "property": "Bader charges", "method": {"name": "r²SCAN, with Bader's analysis of an all-electron density by linearised augmented plane waves (LAPW), on the structure that was relaxed by PAW", "program": "The DFT code, after a first analysis in the DFT code", "known_error": "LAPW is used since a first analysis by PAW showed a very flat density between the atoms. There a small change of the density can create, remove or multiply the electrons outside the atoms, and the DFT code warns that even a small error or strain can change an atom's charge by over 1 e. We give no figure for LAPW's own error, and these values are for one functional, one volume and one k-mesh, and for its default basis. A larger basis can still change or remove a faint maximum."}, "notes": ["Sites are numbered by element in the order of the structure's list, and are given only where an element's atoms differ by 0.05 e or more.", "A Bader charge is not an oxidation state: in a salt it's usually smaller, and in an alloy it also counts how the atoms share the space.", "Our own script averages the atoms' charges, and gives any maximum of the density on a bond between two like atoms of a non-metal or metalloid to those atoms.", "Electrons between the atoms, as in an electride, count as an atom's unless the density has a maximum there.", "The remaining notes are on the crystal's structure and ground state.", "r²SCAN can give a metal moments that are too large, or that the real one lacks, and can choose the wrong order."], "structure": {"cell": {"a": 3.534, "c": 21.85}, "sites": [["Sc", "2a", 0, 0, 0], ["Sc", "4e", 0, 0, 0.2965], ["Ag", "4e", 0, 0, 0.1373], ["Ag", "4e", 0, 0, 0.4322]], "relaxed_in": "r²SCAN", "starting_structure": "a calculated one from the Alexandria database"}, "values": {"mean_charges_e": {"Sc": 1.34, "Ag": -0.98}, "charges_of_unlike_sites_e": {"Sc1": 1.58, "Sc2": 1.21, "Ag1": -1.16, "Ag2": -0.79}, "mean_basin_volumes_Å3": {"Sc": 13.5, "Ag": 23.8}, "electrons_outside_the_atoms_per_formula_unit": 0.11}, "ground_state": {"method": "r²SCAN", "program": "dft", "energy_above_hull_meV_per_atom": 28, "magnetic_order": "antiferromagnetic"}, "notes_on_the_results": {"notes": ["The density has maxima away from the nuclei, whose 0.11 electrons per formula unit belong to no atom.", "Those maxima are faint: on the way to a nearby nucleus the density falls by at most 0.5%. The charges of a formula unit's atoms add up to the electrons outside the atoms, and so depend on them too.", "No other run in this record confirms LAPW's figures.", "The LAPW run was spin-polarised, and its cell of 14 atoms ended with an absolute magnetisation of 2.91 μB, for the first analysis's 2.91."]}, "run_times": {"this_property": ["r²SCAN single point with Bader charges (14 atoms, 392 k-points, spin-polarised): 75 s on 16 vCPUs (AMD EPYC).", "r²SCAN all-electron LAPW single point with Bader charges (14 atoms, 392 k-points, spin-polarised): 14 min on 4 vCPUs (Intel Xeon).", "Together these used 75 vCPU-minutes."]}}